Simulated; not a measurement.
{"property": "adsorption energy", "adsorbate": "Mo(NtBu)2(NMe2)2", "adsorbate_name": "bis(tert-butylimido)bis(dimethylamido)molybdenum", "adsorbate_formula": "C12H30MoN4", "surface": "bare Mo(110)", "series": ["Adsorption of compounds of Mo on bare Mo(110), changing the ligands", "Adsorption of Mo(NtBu)2(NMe2)2 on the close-packed faces of bare metals, changing the metal", "Adsorption of Mo(NtBu)2(NMe2)2 on the metals, nitrides and oxides that meet in selective deposition, changing the surface"], "definition": "The energy of the slab with one adsorbate, less those of the relaxed clean slab and the free adsorbate, so that a negative one means binding. It has no zero-point, thermal or spin–orbit term.", "method": "Plane-wave PAW DFT, with a dipole correction and Gaussian smearing of 0.2 eV, extrapolated to none. r²SCAN+rVV10 relaxed the slabs at a cutoff of 570 eV with a shifted 2×2 mesh, and their energies are single points with a shifted 3×3 mesh. rev-vdW-DF2 and vdW-DF2 each relaxed the lowest structure and its references again, with no search of its own (so a looser form may be lower in it) and with the slab scaled to its own lattice, at 510 eV (570 for vdW-DF2). The free adsorbate is in a box, at Γ with 0.01 eV of smearing, relaxed from a conformer that the learned potential OrbMol chose. The DFT code's cutoffs are the middle of a smooth edge, and its single points have its search for lower electronic states. The slab's runs have no spin, and that with the adsorbate was tested for a magnetic state.", "slab": "The slab was cut from the bulk crystal, with 4 atomic layers. The lowest 2 are held at the bulk's places. Its pattern was then repeated in a wider cell. Its cell has 88 Mo, and one adsorbate on one side, which is 0.65 per nm².", "search": "The learned potential PET-MAD with D3 and another learned potential proposed poses from 240 starts and 48 further moves. DFT took a few steps in 10 trials, and went on to relax 3. The search was for the whole molecule, and didn't look for its reactions, whose products may lie much lower. Starts were put in contact, so a barrier may lie between the gas and a structure here.", "known_errors": "Against 16 measured energies of NH₃ and small organic molecules on Cu, Ag, Au and Pt, r²SCAN+rVV10 failed our check. It missed them by 0.22 eV on average (31% of their mean), always binding too strongly, and changes between like cases by 0.22 eV (42%). The other methods' errors in the energies were 11% in rev-vdW-DF2, 34% in vdW-DF2 and 55% in RPBE (4 cases). None of those adsorbates had Mo. Against the RPA on its own structures, on Cu, Ru, Mo and TiN, r²SCAN+rVV10 bound molecules more strongly by 0.42 eV on average (44%, in 38 cases), and atoms and radicals by 0.45 eV (12%, in 17). rev-vdW-DF2 did so by 21% and 13%. In 70 random cases, two searches that were at least as thorough as this one differed by over 0.05 eV in five (by up to 1.2 eV, or about 50%), and in a sixth only one of them found a minimum with the molecule whole. So a lower structure is missed in a few per cent or more. In 25 cases, 1.3 to 2 times the area moved the energy by 0.02 eV on average (1%), and 0.19 at most. On ten metallic faces two more held layers moved CO's and O's energies by 0.06 eV on average (2%), and by 0.13 at most.", "adsorption_energy_eV": {"r²SCAN+rVV10": -5.3, "rev-vdW-DF2": -4.69, "vdW-DF2": -2.61}, "agreement": "The 3 functionals agree on the sign. They span 2.69 eV, or 51% of r²SCAN+rVV10's value.", "lower_product_from_another_start": {"about": "So in r²SCAN+rVV10 the whole adsorbate is at best metastable. The barrier to this wasn't calculated and may be high, and other products may lie lower.", "binding": "It is split into C10H24MoN3 (bonded to the surface's Mo) and C2H6N (bonded to the surface's Mo). Within the adsorbate 1 Mo–N bond opened.", "energy_from_the_same_zero_eV": {"r²SCAN+rVV10": -5.98, "rev-vdW-DF2": -5.27, "vdW-DF2": -3.43}}, "log10_of_the_desorption_rate_per_s": {"about": "Only an estimate, which takes the binding energy for the barrier. Its prefactor of 1e16 per second is assumed, and could be off by two or three powers of ten. Each 0.1 eV of error in the energy is about another, and r²SCAN+rVV10 mostly binds too strongly, so the true rate is probably higher, and may lie outside the range. A reaction may come first.", "150 °C": {"r²SCAN+rVV10": -47, "range_over_the_functionals": [-47, -15]}, "300 °C": {"r²SCAN+rVV10": -31, "range_over_the_functionals": [-31, -7]}}, "in_r²SCAN+rVV10": {"geometry": {"about": "A bond here is a distance within 0.4 Å of the sum of two covalent radii, or 0.3 Å with H.", "binding": "Its Mo is bonded to 2 Mo of the surface; 4 of its N are each bonded to 1 Mo of the surface.", "bonds_to_the_surface": {"adsorbate Mo (which had bonds to 4 N) to surface Mo": {"ang": [2.65, 2.65], "bond_index_ICOBI": [0.61, 0.61]}, "adsorbate N (which had bonds to 1 C and 1 Mo) to surface Mo": {"ang": [1.97, 1.97], "bond_index_ICOBI": [0.93, 0.93]}, "adsorbate N (which had bonds to 2 C and 1 Mo) to surface Mo": {"ang": [2.2, 2.2], "bond_index_ICOBI": [0.44, 0.44]}}, "height_of_its_lowest_Mo_over_the_outermost_Mo_ang": 2.12, "its_most_changed_bonds_free_and_adsorbed_ang": {"Mo–N": [[1.756, 2.07], [1.756, 2.069], [1.969, 2.186], [1.969, 2.185]], "C–N": [[1.438, 1.48], [1.438, 1.48], [1.447, 1.455], [1.447, 1.455]], "C–H": [[1.089, 1.101], [1.089, 1.101], [1.089, 1.1], [1.089, 1.1]]}, "largest_move_in_the_slab_but_for_H_ang": {"Mo": 0.35}, "shortest_distance_to_its_periodic_images_ang": 4.3}, "parts_of_the_energy_eV": {"straining_the_slab": 1.19, "straining_the_adsorbate": 6.62, "between_its_periodic_images_without_the_slab": -0.02, "joining_the_two_in_those_shapes": -13.09}, "rVV10's_term_within_the_whole_eV": -1.77, "bader_charges_e": {"net_on_the_adsorbate's_atoms": -1.7, "at_its_closest_bonds_before_and_after": {"adsorbate Mo (which had bonds to 4 N)": [2.28, 1.25], "adsorbate N (which had bonds to 1 C and 1 Mo)": [-1.16, -1.2], "adsorbate N (which had bonds to 2 C and 1 Mo)": [-1.19, -1.19], "surface Mo": [-0.06, 0.27]}}, "dipole_of_the_free_adsorbate_debye": 0.07, "work_function_clean_and_covered_eV": [4.75, 3.22], "d_band_centre_of_the_clean_site_from_the_fermi_level_eV": {"Mo": -0.2}, "other_relaxed_structures": [{"binding": "Its Mo is bonded to 2 Mo of the surface; 4 of its N are each bonded to 1 Mo of the surface.", "closest_bonds": ["adsorbate Mo (which had bonds to 4 N) to surface Mo, 2.55 Å", "adsorbate Mo (which had bonds to 4 N) to surface Mo, 2.55 Å"], "energy_from_the_same_zero_eV": -4.8}], "structure": {"about": "In Å, from the slab's nearest atom, with z along the outward normal.", "cell_ang": [[12.963, 0.0, 0.0], [-6.1, 11.862, 0.0], [0.0, 0.0, 31.0]], "adsorbate": ["Mo 1.49 1.58 1.79", "C -2.03 -0.36 3.25", "C -0.51 -0.56 3.16", "C -0.32 -2.09 3.16", "C 0.15 0.05 4.40", "N 0.07 0.08 1.96", "H -2.51 -0.68 2.31", "H -2.32 0.67 3.45", "H -2.44 -0.98 4.05", "H 0.72 -2.40 3.21", "H -0.83 -2.52 4.02", "H -0.77 -2.52 2.26", "H -0.02 1.13 4.43", "H 1.23 -0.13 4.39", "H -0.25 -0.38 5.32", "C 5.02 3.53 3.22", "C 3.50 3.71 3.16", "C 2.86 3.06 4.40", "C 3.27 5.23 3.19", "N 2.90 3.08 1.96", "H 5.34 2.51 3.38", "H 5.48 3.90 2.29", "H 5.43 4.14 4.03", "H 1.78 3.22 4.41", "H 3.05 1.98 4.41", "H 3.27 3.48 5.33", "H 3.68 5.68 2.28", "H 3.81 5.66 4.04", "H 2.22 5.51 3.29", "C 4.42 0.40 2.27", "N 3.08 0.08 1.83", "C 2.82 -1.29 2.27", "H 5.14 -0.37 1.95", "H 4.73 1.38 1.88", "H 4.50 0.46 3.37", "H 3.64 -1.96 1.95", "H 1.86 -1.65 1.87", "H 2.76 -1.38 3.36", "C -1.45 2.75 2.28", "N -0.10 3.08 1.83", "C 0.15 4.44 2.27", "H -1.75 1.77 1.89", "H -2.17 3.52 1.95", "H -1.53 2.70 3.37", "H 1.11 4.80 1.87", "H 0.22 4.53 3.37", "H -0.67 5.11 1.96"], "nearest_atoms_of_the_slab": ["Mo 0.00 0.00 0.00", "Mo 2.98 3.15 0.00", "Mo 0.30 2.69 -0.30", "Mo 2.67 0.46 -0.30", "Mo 2.23 -2.24 -0.35", "Mo 0.75 5.40 -0.35", "Mo 5.35 1.06 -0.35", "Mo -2.37 2.09 -0.35", "Mo -0.43 -2.75 -0.34", "Mo 5.68 3.75 -0.34", "Mo 3.41 5.90 -0.34", "Mo -2.71 -0.59 -0.34", "Mo -1.99 4.85 -0.46", "Mo 4.97 -1.70 -0.46", "Mo 4.54 -4.35 -0.37", "Mo -4.65 4.28 -0.36", "Mo 7.62 -1.12 -0.36", "Mo -3.09 -3.29 -0.35", "Mo 6.06 6.44 -0.35"]}}, "as_the_other_functionals_relaxed_it": {"rev-vdW-DF2": {"lattice_longer_by_percent": 0.1, "bond_from_its_Mo_to_Mo_ang": 2.66}, "vdW-DF2": {"lattice_longer_by_percent": 2.7, "bond_from_its_Mo_to_Mo_ang": 2.73}}, "orbital_levels_from_the_vacuum_eV": {"about": "An empty level within 1.2 eV of the vacuum is left out.", "r²SCAN+rVV10": {"free_adsorbate": {"highest_filled": -4.57}}}, "runs_below": "They are those on the slab with its adsorbate, and any that ran out of memory. The references' had like inputs, and are left out with their warnings. The first steps were stopped after six on purpose, which the DFT code can call a failure.", "run_times": ["relaxations with a learned potential, and not DFT (135 atoms): 61 s on one shared H100.", "search for poses with the learned potential PET-MAD-S 1.6.0 and D3 (135 atoms): 2,113 s on 16 vCPUs (AMD EPYC).", "r²SCAN+rVV10 first steps from several poses in the DFT code, 3 runs (135 atoms): 1,307 to 2,522 s each on 8 vCPUs (AMD EPYC).", "r²SCAN+rVV10 relaxation, 3 runs (135 atoms): 959 to 2,452 s each on 8 vCPUs (AMD EPYC).", "r²SCAN+rVV10 single point (135 atoms): 1,387 s on 32 vCPUs (Intel Xeon).", "r²SCAN+rVV10 single point, 2 runs (135 atoms): 504 to 532 s each on 16 vCPUs (AMD EPYC).", "rev-vdW-DF2 relaxation, 2 runs (135 atoms): 744 to 777 s each on 8 vCPUs (AMD EPYC).", "rev-vdW-DF2 single point, 2 runs (135 atoms): 135 to 142 s each on 16 vCPUs (AMD EPYC).", "run in the DFT code that needed more memory, 3 runs: 26 to 134 s each on 8 vCPUs (AMD EPYC).", "vdW-DF2 relaxation, 2 runs (135 atoms): 429 to 835 s each on 16 vCPUs (AMD EPYC).", "vdW-DF2 single point, 2 runs (135 atoms): 180 to 224 s each on 16 vCPUs (AMD EPYC)."]}